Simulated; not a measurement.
{"formula": "LiIn", "space_group": "Fd-3m", "property": "sound speeds, the Debye temperature, and rough estimates of the thermal conductivity", "method": {"name": "Christoffel's equation for sound, starting from the crystal as relaxed in r²SCAN", "program": "dft", "run_in": "r²SCAN", "by_quantity": ["Debye temperature, longitudinal speed of sound, transverse speed of sound: r²SCAN, from the elastic constants"], "in_general": "The elastic constants, from strained cells in the ground state's own method, give the speeds and the Debye temperature. Cahill's model gives the conductivity of a glass, and Slack's formula a rough one for the crystal, with no scattering calculated and the anharmonicity guessed from Poisson's ratio. In our test on 51 measured crystals, with r²SCAN's elastic constants, Slack's was typically off by a factor of 2.6, either way. The ground state's own program gives the stresses. Our own scripts fit the elastic constants to them, and apply the published formulas."}, "structure": {"origin_choice": 2, "cell": {"a": 6.827}, "sites": [["Li", "8a", 0.125, 0.125, 0.125], ["In", "8b", 0.375, 0.375, 0.375]], "relaxed_in": "r²SCAN", "starting_structure": "a measured one from the Crystallography Open Database"}, "values": {"longitudinal_sound_speed_of_a_polycrystal_in_km/s": 3.6, "shear_sound_speed_of_a_polycrystal_in_km/s": 1.97, "Debye_mean_of_the_sound_speeds_in_km/s": 2.09, "highest_sound_speed_in_any_direction_in_km/s": 4.2, "lowest_sound_speed_in_any_direction_in_km/s": 1.2, "acoustic_impedance_of_a_polycrystal_in_MRayl": 18.3, "Debye_temperature_from_the_elastic_constants_in_K": 230, "least_lattice_thermal_conductivity_at_300_K_by_Cahill's_model_in_W/(m_K)": 0.55, "lattice_thermal_conductivity_at_300_K_by_Slack's_formula_in_W/(m_K)": null}, "notes_on_the_results": {"notes": ["Sound, from the elastic constants by the DFT code's r²SCAN: in a polycrystal 3.60 km/s lengthwise and 1.97 in shear, from a bulk modulus of 39.5 GPa, a shear modulus of 19.8 GPa and a density of 5.08 g/cm³. Its acoustic impedance is 18.3 MRayl.", "The three waves' speeds in km/s are 3.11, 2.72 and 2.72 along a. Over all directions they range from 1.20 to 4.20.", "Debye temperature: 230 K, from a mean speed of 2.09 km/s, which is over the single crystal's directions and weights the slowest waves most.", "Cahill's model gives 0.55 W/(m K) at 300 K for the conductivity that its lattice would have as a glass, which is roughly the least that it could have.", "In r²SCAN it is a metal, whose electrons carry and scatter heat, so Slack's estimate is left out."]}, "run_times": {"this_calculation": ["r²SCAN relaxation in a fixed cell for the elastic constants, 2 runs (4 atoms, 15×15×15 k-mesh, 3 steps): 26 to 38 s each on 16 vCPUs (Intel Xeon)."]}}